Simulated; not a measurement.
{"formula": "BaCu3Rh4O12", "space_group": "Im-3", "property": "magnetic moments under pressure", "method": {"name": "r²SCAN, from cells of slightly less and more volume with the shape and atoms relaxed, at 0 K", "program": "dft", "known_error": "In our tests of r²SCAN on three strongly magnetic metals, the net moment's fall with pressure was within 12% of the measured one in two of them, but three times too small in YFe₂, and in 29 crystals whose d ln m/d ln V was 1 or more, another meta-GGA found no magnetic order in half, and typically differed by a factor of two in the rest."}, "notes": ["The remaining notes are on the crystal's structure and ground state.", "r²SCAN binds monovalent Cu in oxides too weakly against divalent Cu and the metal, by about 0.1 eV for each Cu atom in our test against measurement. So it makes Cu₂O unstable against CuO and Cu, though the real one is stable.", "Without a U, r²SCAN can turn an insulating oxide or halide with moments into a metal.", "r²SCAN can give a metal moments that are too large, or that the real one lacks, and can choose the wrong order."], "caution": "Some of these results are doubtful; see the notes after them.", "structure": {"cell": {"a": 7.461}, "sites": [["Ba", "2a", 0, 0, 0], ["Cu", "6b", 0, 0.5, 0.5], ["Rh", "8c", 0.25, 0.25, 0.25], ["O", "24g", 0, 0.1744, 0.3218]], "relaxed_in": "r²SCAN", "starting_structure": "a calculated one from the Alexandria database"}, "values": {"log_moment_slope_with_log_volume": null, "hydrostatic_bulk_modulus_GPa": 227}, "ground_state": {"method": "r²SCAN", "program": "dft", "energy_above_hull_meV_per_atom": 40, "magnetic_order": "ferromagnetic"}, "notes_on_the_results": {"notes": ["With 2% less and more volume (steps of 0.02 in ln V), and the shape and atoms relaxed, in the same magnetic order, the pressure changes by +4.76 and −4.31 GPa, which is a bulk modulus of 227 GPa.", "The integral of the spin density's size, which is 0.06 μB per atom, changes by −1.39% when squeezed and by +3.28% when stretched. Those make no single slope, as where the spin state changes. The squeezed side alone gives a d ln m/d ln V of 0.69 and the stretched side 1.64, and neither counts as a result.", "Its elastic constants didn't settle whether the structure is mechanically stable, and these results are for it with its symmetry kept."]}, "run_times": {"this_property": ["r²SCAN relaxation in a fixed cell, 3 runs (20 atoms, 8×8×8 k-mesh, spin-polarised, 3 steps): 25 to 37 s each on 16 vCPUs, summing to 98 s."]}}